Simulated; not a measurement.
{"reaction": "[Pb(NH₃)₄(H₂O)]²⁺ + NH₃ ⇌ [Pb(NH₃)₅]²⁺ + H₂O", "what": "Binding of NH₃, to give Pb(II) with 5 × ammonia, at a net charge of +2", "ligand": {"name": "ammonia", "as_a_neutral_molecule": "NH₃", "SMILES_without_its_movable_protons,_and_with_its_donors_numbered": "[NH3:1]"}, "about": "An equilibrium in water at 25 °C and infinite dilution, of the sort that decides what wet etches, cleans and polishes dissolve and keep in solution. A complex here has one central atom, and is given in its lowest form found, with whatever number of bound waters that has. Ions and ligands are crossed to fill series, so many of these species would really precipitate, polymerise or react further, or form too slowly to be seen, and none of that is considered.", "series": ["Binding of NH₃, to give M(II) with 5 × ammonia, at a net charge of +2", "Binding of L, with a charge of 0, to give Pb(II) with 5 × L, at a net charge of +2", "Binding of NH₃, to give Pb(II) with n × ammonia, at a net charge of +2"], "method": {"solvent": "There are two models of the water, both inside a continuum. The fuller one gives each solute 12 explicit outer waters, beyond any that are bound to its centre. The other has no outer waters. The continuum has no hydrogen bonds, and hydrates small or highly charged ions too weakly, so without outer waters a reaction that neutralises charge is often too favourable by many powers of ten.", "structures": "The learned potential OrbMol-v2, with a cheap continuum and corrections from DFT, searched the number of bound waters, the donors, the protons' places, the shape and the conformation. The lowest forms were then relaxed in B3LYP-D4 by PySCF, in C-PCM water with SMD's radii, with def2-SVP on H to F, def2-TZVP on heavier atoms (less the main groups' f functions), and diffuse functions on N, chalcogens and halogens. They were ranked by their free energy in ωB97M-V, the main method, less 8 kJ/mol for each bound water, which is our estimate of its gain from outer waters. The lowest was given outer waters, as were any close second and any likely form with one or two more bound waters, which may last only among outer ones. The lowest of those was then taken, by that method and the potential's vibrations, or by DFT's own where those were in doubt. It's used in every method. The model with no outer waters uses the form from which that cluster was begun, which needn't be its own lowest. Except under its clusters, a species is described below as it is with no outer waters.", "outer_waters": "The learned potential searched about 250 arrangements of the outer waters on that form, and B3LYP-D4 relaxed the whole of the likeliest cluster in which the solute keeps its protons and ligands. Its vibrations are from one-sided differences of DFT's forces, less the potential's estimate of their anharmonic error. A solute X has the chemical potential of X(H₂O)₁₂, less that of (H₂O)₁₂ at a twelfth of the liquid's concentration. One minimum so stands for the liquid's many arrangements. Bound waters may come off as it relaxes, which leaves more than 12 outer ones, and those further ones are subtracted at water's own chemical potential. The solute's conformation isn't searched again among the waters, so it may keep an inner hydrogen bond that they would really open. A free ligand, or an ion with only water's ligands, usually has the mean of two or three independent searches. Any CCSD(T) value with outer waters is ωB97M-V's, plus what CCSD(T) changes in the reaction without them, in which each proton is for this counted as H₃O⁺ less H₂O. There is none if a species has another form among the waters.", "free_energies": "All methods share the terms for nuclear motion: a rigid rotor with B3LYP-D4's unscaled harmonic vibrations, from differences of its forces, with Grimme's free-rotor entropy for modes under about 100 cm⁻¹. Small imaginary wavenumbers, which waters' nearly free turns often give, count as real. The terms include the spin's multiplicity and the symmetry number, which for a complex and its clusters is that of its donors on the nearest ideal polyhedron, halved if it's chiral and its ligand isn't. A linear complex has the whole molecule's, if that is larger. Other forms, conformers and orbital degeneracy aren't counted. Solutes are at 1 mol/L, and water is the pure liquid.", "energies": "Final energies are single points by PySCF, in the def2-TZVPD basis with density fitting, in SMD's continuum of water at 25 °C, with SMD18's radii for Br and I and at least 2 Å for each metal. Elements past Kr have def2's scalar-relativistic core potentials, and there is no other relativity, no spin–orbit coupling and no counterpoise correction. The second continuum is C-PCM, with 1.2 times the van der Waals radii (1.32 Å for H, and at least 2.4 Å for metals) and no surface tensions. The values in a vacuum are on the same structures. There most ions with two or more negative charges don't bind their last electrons, which only the basis holds in. CCSD(T) is a composite estimate of its basis limit in a vacuum, with ωB97M-V's solvation energy added: Hartree–Fock in quadruple zeta, MP2's correlation extrapolated from triple and quadruple zeta (both by PySCF), and Psi4's DLPNO-CCSD(T) less its local MP2 in triple zeta, with its normal cut-offs, but for a tight one on pairs and looser ones on triples. The bases are jun-cc-pV(n+d)Z for H, B to F and Al to Cl, cc-pwCVnZ for the d block, and aug-cc-pwCVnZ less its highest diffuse shell for the heavier p block, with core potentials from Cu on. The d block's outer cores and the heavier p block's d shells are correlated, and other cores are frozen. On 14 small reactions of ours, the local approximation was 0.014 eV (0.6% of their mean size) from canonical CCSD(T) on average, and at most 0.04 eV (3%), and bound every complex a little too weakly.", "water": "With outer waters, a water molecule's chemical potential is the step from (H₂O)₁₂ to (H₂O)₁₃, by the means of about 16 searches of each. Without them, it's that of one molecule in the continuum, at 55.34 mol/L.", "properties": "Charges, spins and Wiberg's bond orders are of ωB97M-V's orbitals in SMD, in intrinsic atomic orbitals that are built on the free atoms' Hartree–Fock orbitals. The frontier levels are that calculation's too, where the lowest empty one is often a diffuse state, and the dipole is about the centre of mass.", "tests": "Of 464 species that were searched again with twice the starts, 13 came out over 14 kJ/mol lower with outer waters, which is 2.5 powers of ten in a constant, and 13 as much higher. The largest fall was 25 kJ/mol. Of 925 searches of outer waters on ions that had several, 1 ended over 25 kJ/mol above their middle one, or the lower of two. Such a stray is left out, but wouldn't be noticed in a complex with a ligand, which nearly always has only one. In 189 reactions with no outer waters, ωB97M-V/def2-QZVPPD was 2.9 kJ/mol from the main method on average (4.2% of their free energies' mean size). In 189 reactions with no outer waters, ωB97M-V by Psi4 was 0.9 kJ/mol from the main method on average (1.3% of their free energies' mean size).", "runs": "The runs below include those on rival forms, whose warnings needn't apply to the forms that are used."}, "results": [{"model": "with 12 outer waters", "equation": "[Pb(NH₃)₄(H₂O)]²⁺ + NH₃ ⇌ [Pb(NH₃)₅]²⁺ + H₂O", "known_error": "Against 553 binding constants that were measured, or follow from measured constants, ωB97M-V's values with 12 outer waters were 2.5 powers of ten off on average (50% of their mean size), with a mean error of +1.8. The other methods' average misses were: PBE0-D3(BJ) 3.3, r²SCAN-D4 2.9, CCSD(T) 2.5 (on 131). Between like-charged cases that differ only in the ion or the ligand, the 2741 changes were off by 67% of their measured mean size, and 92% of the 1754 of a power of ten or more had the right sign. Within one oxidation state, the 2708 changes were off by 67% of their measured mean size, and 92% of the 1736 of a power of ten or more had the right sign. The check of ωB97M-V, whose marks were 2 powers of ten, 50% and 85%, was missed. For the 270 with a ligand that we class, like this one, as binding by one donor, the mean error was +0.3, with a standard deviation of 1.9. For the 78 with this case's charges, the mean error was +2.4, with a standard deviation of 1.8. For the 24 with this ion, the mean error was +0.6, with a standard deviation of 2.6. For the 23 with this ligand, the mean error was +1.3, with a standard deviation of 1.1.", "scatter": "Independent searches of one solute's outer waters scatter by about 6 kJ/mol, which here is a standard deviation of about 1.5 in the value.", "log₁₀ K of binding": {"ωB97M-V": 1.2, "PBE0-D3(BJ)": 1.1, "r²SCAN-D4": 1.3, "CCSD(T)": 1.2}, "agreement": "The 4 methods agree in sign, and span 0.2, or 17% of ωB97M-V's value. They share the structures and the model of the water, whose errors aren't in that spread."}, {"model": "with no outer waters", "equation": "[Pb(NH₃)₄(H₂O)]²⁺ + NH₃ ⇌ [Pb(NH₃)₅]²⁺ + H₂O", "known_error": "Against 553 binding constants that were measured, or follow from measured constants, ωB97M-V's values with no outer waters were 9.3 powers of ten off on average (185% of their mean size), with a mean error of +9.3. The other methods' average misses were: PBE0-D3(BJ) 10.0, r²SCAN-D4 10.1, LC-ωPBE-D3(BJ) 10.4, CCSD(T) 9.1 (on 188). Between like-charged cases that differ only in the ion or the ligand, the 2741 changes were off by 121% of their measured mean size, and 93% of the 1754 of a power of ten or more had the right sign. Within one oxidation state, the 2708 changes were off by 120% of their measured mean size, and 93% of the 1736 of a power of ten or more had the right sign. The check of ωB97M-V, whose marks were 2 powers of ten, 50% and 85%, was missed. For the 270 with a ligand that we class, like this one, as binding by one donor, the mean error was +6.9, with a standard deviation of 5.1. For the 78 with this case's charges, the mean error was +4.3, with a standard deviation of 3.5. For the 24 with this ion, the mean error was +7.2, with a standard deviation of 5.2. For the 23 with this ligand, the mean error was +3.0, with a standard deviation of 1.5.", "log₁₀ K of binding": {"ωB97M-V": -0.2, "PBE0-D3(BJ)": 0.4, "r²SCAN-D4": 0.1, "LC-ωPBE-D3(BJ)": 0.1, "CCSD(T)": -0.3}, "agreement": "The 5 methods differ in sign, and span 0.7. They share the structures and the model of the water, whose errors aren't in that spread.", "in_another_continuum": {"ωB97M-V in C-PCM": 0.1}}], "free_energy's_parts_kJ_per_mol": {"ωB97M-V energy in a vacuum": -33.4, "ωB97M-V SMD solvation": 20.4, "B3LYP-D4 nuclear motion, with spin and symmetry": 14.2, "total with no outer waters": 1.2, "ωB97M-V change to the model with outer waters": -8.2, "total with 12 outer waters": -7.0}, "species": [{"species": "[Pb(NH₃)₄(H₂O)]²⁺", "spin": "singlet", "coordination_number": 5, "shape": "irregular, and nearest to square pyramidal", "opposite_each_other": ["H₂O and NH₃"], "bonds_to_the_centre": [{"donor": "NH₃", "B3LYP-D4_lengths_Å": [2.477, 2.533, 2.63, 2.674], "ωB97M-V_bond_orders": [0.39, 0.36, 0.29, 0.27]}, {"donor": "H₂O", "B3LYP-D4_lengths_Å": [2.886], "ωB97M-V_bond_orders": [0.12]}], "ωB97M-V_charges_e": {"Pb": 1.18, "NH₃, on average": 0.19, "H₂O": 0.07}, "most_positive_proton": {"on": "O", "ωB97M-V_charge_e": 0.417, "B3LYP-D4_bond_length_Å": 0.97}, "ωB97M-V_levels_eV": {"highest filled": -9.74, "lowest empty": 0.576}, "ωB97M-V_dipole_D": 6.83, "ωB97M-V_SMD_solvation_energy_kJ_per_mol": -824.3, "CCSD_T1_diagnostic": 0.0103, "B3LYP-D4_zero_point_energy_kJ_per_mol": 450.0, "symmetry_number": 1, "searched": {"relaxations by the learned potential": 440, "constitutions ranked by DFT": 12, "forms that DFT began to relax": 11}, "other_forms": [{"form": "[Pb(NH₃)₄]²⁺", "spin": "singlet", "shape": "seesaw", "donors": {"NH₃": 4}, "free_energy_above_it_with_no_outer_waters_kJ_per_mol": {"ωB97M-V": -6.4, "PBE0-D3(BJ)": -7.2, "r²SCAN-D4": -5.8, "LC-ωPBE-D3(BJ)": -8.6}}], "forms_compared_with_outer_waters": {"about": "Each is from its own search, and as DFT left it. Their free energies are by ωB97M-V and the learned potential's vibrations, and are unsure by about 10 kJ/mol. ", "forms": [{"form": "[Pb(NH₃)₄(H₂O)]²⁺", "spin": "singlet", "shape": "square pyramidal", "donors": {"NH₃": 4, "H₂O": 1}, "free_energy_kJ_per_mol": 0}, {"form": "[Pb(NH₃)₄]²⁺", "spin": "singlet", "shape": "seesaw", "donors": {"NH₃": 4}, "free_energy_kJ_per_mol": 30}]}, "its_clusters_with_outer_waters": [{"hydrogen_bonds_given_to_the_outer_waters": 7, "hydrogen_bonds_taken_from_them": 1, "ωB97M-V_charge_on_them_e": 0.17, "B3LYP-D4_bonds_to_the_centre_Å": {"NH₃": [2.432, 2.538, 2.61, 2.708], "H₂O": [2.878]}, "ωB97M-V_chemical_potential_less_that_with_no_outer_waters_kJ_per_mol": 12.0}]}, {"species": "NH₃", "spin": "singlet", "most_positive_proton": {"on": "N", "ωB97M-V_charge_e": 0.304, "B3LYP-D4_bond_length_Å": 1.023}, "ωB97M-V_most_negative_donor's_charge_e": -0.91, "ωB97M-V_levels_eV": {"highest filled": -10.225, "lowest empty": 1.528}, "ωB97M-V_dipole_D": 2.06, "ωB97M-V_SMD_solvation_energy_kJ_per_mol": -13.8, "CCSD_T1_diagnostic": 0.0081, "B3LYP-D4_zero_point_energy_kJ_per_mol": 88.7, "symmetry_number": 3, "searched": {"relaxations by the learned potential": 88, "constitutions ranked by DFT": 1, "forms that DFT began to relax": 1}, "its_clusters_with_outer_waters": [{"hydrogen_bonds_given_to_the_outer_waters": 0, "hydrogen_bonds_taken_from_them": 1, "ωB97M-V_charge_on_them_e": -0.11, "ωB97M-V_chemical_potential_less_that_with_no_outer_waters_kJ_per_mol": 13.4}, {"hydrogen_bonds_given_to_the_outer_waters": 0, "hydrogen_bonds_taken_from_them": 1, "ωB97M-V_charge_on_them_e": -0.12, "ωB97M-V_chemical_potential_less_that_with_no_outer_waters_kJ_per_mol": 7.4}, {"hydrogen_bonds_given_to_the_outer_waters": 1, "hydrogen_bonds_taken_from_them": 1, "ωB97M-V_charge_on_them_e": -0.1, "ωB97M-V_chemical_potential_less_that_with_no_outer_waters_kJ_per_mol": 12.0}]}, {"species": "[Pb(NH₃)₅]²⁺", "spin": "singlet", "coordination_number": 5, "shape": "irregular, and nearest to square pyramidal", "bonds_to_the_centre": [{"donor": "NH₃", "B3LYP-D4_lengths_Å": [2.494, 2.648, 2.653, 2.679, 2.689], "ωB97M-V_bond_orders": [0.37, 0.28, 0.28, 0.27, 0.27]}], "ωB97M-V_charges_e": {"Pb": 1.15, "NH₃, on average": 0.17}, "most_positive_proton": {"on": "N", "ωB97M-V_charge_e": 0.333, "B3LYP-D4_bond_length_Å": 1.023}, "ωB97M-V_levels_eV": {"highest filled": -9.327, "lowest empty": 0.597}, "ωB97M-V_dipole_D": 6.44, "ωB97M-V_SMD_solvation_energy_kJ_per_mol": -787.0, "CCSD_T1_diagnostic": 0.0102, "B3LYP-D4_zero_point_energy_kJ_per_mol": 483.6, "symmetry_number": 4, "searched": {"relaxations by the learned potential": 440, "constitutions ranked by DFT": 9, "forms that DFT began to relax": 10}, "B3LYP-D4_harmonic_wavenumbers_cm⁻¹": "23i 36 44 63 70 74 84 85 89 94 137 143 178 181 219 227 272 371 379 391 395 398 412 422 425 561 568 1103 1106 1113 1114 1179 1583 1584 1584 1584 1586 1586 1587 1587 1590 1593 3452 3452 3452 3453 3456 3575 3575 3576 3576 3576 3576 3577 3577 3578 3579", "B3LYP-D4_atoms_Å": "Pb 0.000 0.000 0.000; N -1.887 -1.875 0.394; H -1.468 -2.795 0.547; H -2.468 -1.672 1.211; H -2.518 -1.964 -0.407; N -2.195 1.149 -0.279; H -2.098 2.162 -0.387; H -2.704 0.807 -1.098; H -2.795 0.989 0.534; N -0.515 -0.264 -2.589; H 0.318 -0.570 -3.097; H -0.828 0.608 -3.024; H -1.242 -0.962 -2.762; N -0.476 1.241 2.327; H 0.343 1.207 2.939; H -1.249 0.807 2.839; H -0.717 2.227 2.202; N 0.701 2.422 -0.809; H 0.498 3.137 -0.106; H 0.223 2.703 -1.669; H 1.705 2.467 -0.998", "forms_compared_with_outer_waters": {"about": "Each is from its own search, and as DFT left it. Their free energies are by ωB97M-V and the learned potential's vibrations, and are unsure by about 10 kJ/mol. ", "forms": [{"form": "[Pb(NH₃)₅]²⁺", "spin": "singlet", "shape": "square pyramidal", "donors": {"NH₃": 5}, "free_energy_kJ_per_mol": 0}, {"form": "[Pb(NH₃)₅(H₂O)]²⁺", "spin": "singlet", "shape": "pentagonal pyramidal", "donors": {"NH₃": 5, "H₂O": 1}, "free_energy_kJ_per_mol": 8}]}, "its_clusters_with_outer_waters": [{"hydrogen_bonds_given_to_the_outer_waters": 5, "hydrogen_bonds_taken_from_them": 0, "ωB97M-V_charge_on_them_e": 0.15, "B3LYP-D4_bonds_to_the_centre_Å": {"NH₃": [2.468, 2.655, 2.657, 2.658, 2.663]}, "ωB97M-V_chemical_potential_less_that_with_no_outer_waters_kJ_per_mol": 5.7}], "the_first_cluster's_B3LYP-D4_atoms_Å": "Pb 0.000 0.000 0.000; N -0.979 -2.348 0.758; H -0.339 -3.126 0.590; H -1.204 -2.341 1.755; H -1.847 -2.535 0.248; N -2.382 0.441 0.473; H -2.460 1.349 0.934; H -2.953 0.467 -0.371; H -2.796 -0.252 1.094; N -1.207 -0.636 -2.280; H -0.555 -1.019 -2.967; H -1.652 0.183 -2.702; H -1.938 -1.333 -2.124; N -0.154 0.848 2.519; H 0.745 0.912 3.001; H -0.753 0.204 3.044; H -0.595 1.770 2.552; N -0.465 2.522 -0.699; H -0.799 3.048 0.112; H -1.207 2.551 -1.405; H 0.350 3.009 -1.075; O -2.407 3.202 1.908; H -2.977 3.480 1.156; H -2.046 4.026 2.306; O -3.587 1.419 3.664; H -3.139 2.055 3.056; H -3.037 0.605 3.666; O -1.371 5.512 3.062; H -0.407 5.580 2.972; H -1.527 5.540 4.019; O -3.752 -2.279 -0.761; H -4.259 -2.998 -1.165; H -4.091 -1.451 -1.187; O -3.000 2.250 -2.480; H -3.575 1.449 -2.381; H -3.219 2.621 -3.347; O -4.306 -2.034 1.970; H -4.889 -1.244 2.044; H -4.126 -2.139 1.007; O -2.310 -1.099 3.594; H -2.999 -1.522 3.020; H -2.369 -1.556 4.446; O -5.682 0.364 2.338; H -6.468 0.375 2.905; H -4.961 0.811 2.863; O -5.963 1.600 -0.110; H -5.883 1.188 0.782; H -5.344 2.364 -0.100; O -4.596 0.083 -1.896; H -5.161 -0.132 -2.675; H -5.177 0.576 -1.258; O -4.013 3.615 -0.316; H -3.610 3.227 -1.133; H -4.310 4.503 -0.566; O -6.151 -0.550 -4.097; H -5.906 -0.049 -4.891; H -6.052 -1.480 -4.359"}], "run_times": ["a search by a learned potential (OrbMol-v2, with a cheap continuum), with single points by B3LYP-D4 in C-PCM water in PySCF, 2 runs (23 to 27 atoms): 102 to 329 s each on 16 vCPUs (AMD EPYC, Intel Xeon).", "relaxation of the likeliest forms by B3LYP-D4 in C-PCM water, in PySCF, 4 runs (23 to 27 atoms): 66 to 1,007 s each on 8 vCPUs (AMD EPYC, Intel Xeon).", "a search by a learned potential (OrbMol-v2, with a cheap continuum), with single points and forces by B3LYP-D4 in C-PCM water in PySCF, 2 runs (26 to 27 atoms): 323 to 340 s each on 16 vCPUs (AMD EPYC).", "a search by a learned potential (OrbMol-v2, with a cheap continuum), with single points by B3LYP-D4 in C-PCM water in PySCF, 2 runs (3 to 4 atoms): 18 to 19 s each on 8 vCPUs (AMD EPYC, Intel Xeon).", "relaxation of the likeliest forms by B3LYP-D4 in C-PCM water, in PySCF, 2 runs (3 to 4 atoms): 17 to 23 s each on 4 vCPUs (AMD EPYC).", "vibrations by B3LYP-D4 in C-PCM water, in PySCF, 2 runs (3 to 4 atoms): 5 to 7 s each on 4 vCPUs (AMD EPYC).", "def2-TZVPD single points in PySCF, in four functionals in SMD water, and in ωB97M-V also in C-PCM and a vacuum, 8 runs (3 to 21 atoms): 11 to 288 s each on 4 vCPUs (AMD EPYC).", "vibrations by B3LYP-D4 in C-PCM water, in PySCF, 3 runs (17 to 21 atoms): 120 to 267 s each on 16 vCPUs (AMD EPYC).", "a search for forms with more bound waters by a learned potential (OrbMol-v2, with a cheap continuum), with single points by B3LYP-D4 in C-PCM water in PySCF, 2 runs (26 to 27 atoms): 99 to 127 s each on 8 vCPUs (AMD EPYC).", "a search of outer waters by a learned potential (OrbMol-v2, with a cheap continuum), 8 runs (40 to 60 atoms): 514 to 1,120 s each on 32 vCPUs (AMD EPYC, Intel Xeon).", "relaxation with outer waters by B3LYP-D4 in C-PCM water, in PySCF, 8 runs (40 to 60 atoms): 252 to 2,602 s each on 16 vCPUs (AMD EPYC, Intel Xeon).", "def2-TZVPD single points in PySCF, in three functionals in SMD water, 5 runs (53 to 60 atoms): 856 to 1,214 s each on 16 vCPUs (AMD EPYC, Intel Xeon).", "vibrations with outer waters by B3LYP-D4 in C-PCM water, in PySCF, 7 runs (40 to 57 atoms): 763 to 2,202 s each on 32 vCPUs (AMD EPYC, Intel Xeon).", "def2-TZVPD single points in PySCF, in three functionals in SMD water, 3 runs (40 atoms): 663 to 699 s each on 8 vCPUs (AMD EPYC)."]}